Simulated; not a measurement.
{"formula": "BaMgIn3", "space_group": "I4mm", "property": "Bader charges", "method": {"name": "r²SCAN, with Bader's analysis of the density", "program": "our DFT code", "known_error": "In our tests on over 100 crystals, our DFT code's and VASP's mean charges of an element differed by 0.01 e in the median, and by about 0.3 e at most, in perchlorates, where our DFT code's match a calculation with all the electrons."}, "notes": ["Sites are numbered by element in the order of the structure's list, and are given only where an element's atoms differ by 0.05 e or more.", "A Bader charge is not an oxidation state: in a salt it's usually smaller, and in an alloy it also counts how the atoms share the space.", "Our own script averages the atoms' charges, and gives any maximum of the density on a bond between two like atoms of a non-metal or metalloid to those atoms.", "Electrons between the atoms, as in an electride, count as an atom's unless the density has a maximum there."], "values": {"mean_charges_e": {"Ba": 1.21, "Mg": 1.3, "In": -0.84}, "charges_of_unlike_sites_e": {"In1": -0.92, "In2": -0.8}, "mean_basin_volumes_Å3": {"Ba": 30.6, "Mg": 9.8, "In": 36.0}}, "structure": {"cell": {"a": 4.87, "c": 12.514}, "sites": [["Ba", "2a", 0, 0, 0], ["Mg", "2a", 0, 0, 0.3841], ["In", "2a", 0, 0, 0.6119], ["In", "4b", 0, 0.5, 0.2528]], "relaxed_in": "r²SCAN", "starting_structure": "a calculated one from the Alexandria database"}, "ground_state": {"method": "r²SCAN", "program": "our DFT code", "energy_above_hull_meV_per_atom": 45, "magnetic_order": "none"}, "notes_on_the_results": {"notes": ["The remaining notes are on the crystal's structure and ground state.", "The crystal lies 45 meV per atom above another structure of this formula, one from the Materials Project in space group I-4m2."]}, "run_times": {"this_property": ["Our DFT code, r²SCAN single point with Bader charges (5 atoms, 576 k-points): 24 s on 4 vCPUs (Intel Xeon)."]}}